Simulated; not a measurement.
{"formula": "NaCu4As2", "space_group": "R-3m", "property": "phonon-limited electrical resistivity", "method": {"name": "An attempt at harmonic phonons and their coupling to the electrons by linear response in r²SCAN, without spin–orbit coupling", "program": "dft", "known_error": "In our tests, several metals that have been made had an imaginary phonon in PBEsol, and of the 48 that didn't, three had one in r²SCAN."}, "structure": {"cell": {"a": 4.063, "c": 23.777}, "sites": [["Na", "3a", 0, 0, 0], ["Cu", "6c", 0, 0, 0.1443], ["Cu", "6c", 0, 0, 0.4417], ["As", "6c", 0, 0, 0.2484]], "relaxed_in": "r²SCAN", "starting_structure": "a calculated one from the Open Quantum Materials Database"}, "values": {"resistivity_300K_microohm_cm": null}, "ground_state": {"method": "r²SCAN", "program": "dft", "energy_above_hull_meV_per_atom": 2, "magnetic_order": "none"}, "notes_on_the_results": {"notes": ["No value is given. In r²SCAN it has an imaginary harmonic phonon, of 3.6i meV at q = (0.25, 0.25, 0) in the reciprocal axes of the cell that is given. The crystal may distort, or be held by its atoms' own motion, or the functional may be wrong. A mode this small can also come from too few k-points. In that phonon, Cu has 98% of the atoms' mean square displacement. That displacement is 66% along c and 34% in the plane of a and b. Of the mean square motion between Cu and its nearest neighbours (Cu and As), 2% is along the bonds and the rest across them."]}, "run_times": {"this_property": ["r²SCAN single point, 2 runs (7 atoms): 3 s (100 k-points) and 7 s (864 k-points) on 4 vCPUs (AMD EPYC).", "r²SCAN relaxation (7 atoms, 392 k-points, 2 steps): 6 s on 4 vCPUs (AMD EPYC).", "r²SCAN DFPT electron–phonon coupling with its ground state, Boltzmann resistivity and Eliashberg equations, stopped early after an imaginary phonon (7 atoms, 432 k-points, 16-point q-mesh): 2.3 min on 60 vCPUs (AMD EPYC).", "Together these used 2.3 vCPU-hours."]}}